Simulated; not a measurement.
{"formula": "CeS2Cl2", "space_group": "C2/m", "property": "effective masses", "method": {"name": "r²SCAN+rVV10 without spin–orbit coupling or phonons, as the bare bands' conductivity masses, averaged over each edge's carriers at 300 K", "program": "The DFT code and BoltzTraP2 26.3.1"}, "notes": ["The layers lie in the ab plane.", "A carrier's mass is the harmonic mean over directions.", "The distance to the next band is the least at one k-point, among the states within 0.1 eV of the edge.", "A density-of-states mass gives the effective density of states at 300 K, and can lie under the conductivity mass where a band isn't parabolic.", "Values are capped at 50 mₑ. A heavier mass is only rough, and the interpolation's noise can make it far too light.", "Coordinates of k are in the reciprocal axes of the conventional cell."], "caution": "Some of these results are doubtful; see the notes after them.", "structure": {"cell": {"a": 6.805, "b": 12.858, "c": 6.671, "beta": 112.97}, "sites": [["Ce", "4g", 0, 0.1498, 0], ["S", "4i", 0.1463, 0, 0.3303], ["S", "4i", 0.3237, 0, 0.1447], ["Cl", "8j", 0.271, 0.2974, 0.2502]], "relaxed_in": "r²SCAN+rVV10", "starting_structure": "a calculated one from the Alexandria database"}, "values": {"electron_mass_mₑ": "over 50", "electron_masses_by_direction_mₑ": {"along b": "over 50", "at 8° from the normal to the bc plane": "over 50", "at 8° from c": "over 50"}, "electron_mass_within_layers_mₑ": "over 50", "electron_density_of_states_mass_mₑ": 30, "effective_density_of_conduction_states_at_300_K_per_cm3": 4.1e+21, "conduction_bottom_at": "near k = (0.64, 0, −0.53)", "distance_to_the_next_conduction_band_eV": 0.06, "hole_mass_mₑ": 3.3, "hole_masses_by_direction_mₑ": {"along [101]": 1.1, "along [10−1]": "over 50", "along b": "over 50"}, "hole_mass_within_layers_mₑ": 6.8, "hole_density_of_states_mass_mₑ": 12, "effective_density_of_valence_states_at_300_K_per_cm3": 9.9e+20, "valence_top_at": "near k = (0.24, 0, −0.23)", "distance_to_the_next_valence_band_eV": 0.43}, "ground_state": {"method": "r²SCAN+rVV10", "program": "dft", "energy_above_hull_meV_per_atom": 82, "magnetic_order": "none"}, "notes_on_the_results": {"notes": ["The conduction band comes within 0.02 eV of its bottom at a point near k = (0.26, 1, −0.27) too.", "Electrons, whose edge lies at a point near k = (0.64, 0, −0.53): 73 mₑ along b, 88 at 8° from the normal to the bc plane and 290 at 8° from c, with a harmonic mean of 100. Within the layers the mass runs from 73 mₑ along b to 110 along a, with a harmonic mean of 87. Their band comes within 0.02 eV of that edge at a point near k = (0.26, 1, −0.27), where the gap counts as direct. Their density-of-states mass, with all bands and valleys, is 29.8 mₑ. At the edge's own wavevector, the next band lies 0.09 eV higher. Among the states within 0.1 eV of the edge, that vertical distance falls to about 0.06 eV.", "The valence band comes within 0.02 eV of its top at a point near k = (0.26, 1, −0.27) too.", "Holes, whose edge lies at a point near k = (0.24, 0, −0.23): 1.13 mₑ along [101], 92 along [10−1] and 390 along b, with a harmonic mean of 3.33. Within the layers the mass runs from 3.45 mₑ along a to 390 along b, with a harmonic mean of 6.83, or 6.45 with the heavier counted as 50. Their band comes within 0.02 eV of that edge at a point near k = (0.26, 1, −0.27), where the gap counts as direct. Their density-of-states mass, with all bands and valleys, is 11.6 mₑ. At the edge's own wavevector, the next band lies 0.63 eV lower. Among the states within 0.1 eV of the edge, that vertical distance falls to about 0.43 eV.", "HSE06 puts the conduction bottom at zone-boundary point k = (0, 1, 0.5), so the electrons' masses may differ from these.", "The gap of these bands, 0.63 eV, is well under HSE06's with spin–orbit coupling, 1.50, so their edges may be other states than the real ones, or have other shapes.", "The conduction band may be cerium's 4f, which r²SCAN misplaces.", "The remaining notes are on the crystal's structure and ground state.", "At its size, the gap in r²SCAN+rVV10 is typically 20 to 40% too narrow, by our tests, and can be under half the real one."], "on_the_method": {"known_error": "We have no test on bands as narrow as its electrons' and holes', whose masses depend strongly on the functional, and whose real carriers often hop as small polarons."}}, "run_times": {"this_property": ["r²SCAN+rVV10 single point with band energies, 4 runs (10 atoms, 108 k-points): from 12 s (bands at 68 k-points) to 27 s (bands at 320 k-points) on 16 vCPUs (Intel Xeon), summing to 86 s.", "r²SCAN+rVV10 single point with band energies (10 atoms, 108 k-points, bands at 2 k-points): 20 s on 4 vCPUs (Intel Xeon).", "BoltzTraP2, band interpolation and Boltzmann transport (10 atoms, 13 bands, 323 irreducible k-points): 8 s on 4 vCPUs (Intel Xeon).", "Together these used 25 vCPU-minutes."]}}